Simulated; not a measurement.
{"formula": "AgVO2(SeO3)", "space_group": "Pbcm", "property": "electronic permittivity and Born charges", "method": {"name": "HSE06 perturbation theory, with the ions held, on the structure from r²SCAN", "program": "dft", "known_error": "In our tests of HSE06 on 19 crystals without moments, the electronic permittivity was typically 2% from the measured one, and at worst 35% too low."}, "notes": ["The indices and the reflectance, at normal incidence, hold well below the gap and above the vibrations, and the polarisability is by Clausius and Mossotti's relation. A single permittivity is a mean over directions, and the single index and the reflectance follow from the mean electronic permittivity. The principal indices are listed lowest first, and the birefringence is their spread.", "Tensors have x along a and y in the plane of a and b, and a Born tensor is that of the atom at its site's listed position, with a row for each direction of the field. An element's sites are numbered in the structure's order.", "The remaining notes are on the crystal's structure and ground state.", "r²SCAN puts Cu's and Ag's filled d levels too high, so such a compound's gap is typically 0.8 to 1.5 eV too narrow, and can close."], "caution": "Some of these results are doubtful; see the notes after them.", "values": {"electronic_permittivity": 4.51, "refractive_index": 2.12, "principal_refractive_indices": [1.903, 2.108, 2.341], "birefringence": 0.438, "reflectance_below_the_gap": 0.13, "electronic_polarisability_Å3_per_formula_unit": 14.1, "electronic_permittivity_tensor": [[3.62, 0, 0], [0, 4.44, 0], [0, 0, 5.48]], "born_charges_e": [{"site": "Ag", "mean": 1.42, "tensor": [[1.32, 0.01, 0], [0, 1.76, 0], [0, 0, 1.18]]}, {"site": "V", "mean": 6.42, "tensor": [[4.04, 0.16, 0], [-0.96, 5.77, 0], [0, 0, 9.44]]}, {"site": "Se", "mean": 2.99, "tensor": [[2.46, 0.24, 0], [1.21, 2.65, 0], [0, 0, 3.88]]}, {"site": "O1", "mean": -3.31, "tensor": [[-0.79, 0, 0], [0, -2.96, 2.07], [0, 3.84, -6.18]]}, {"site": "O2", "mean": -1.67, "tensor": [[-1.39, -0.57, 0], [-0.12, -2.54, 0], [0, 0, -1.09]]}, {"site": "O3", "mean": -1.51, "tensor": [[-3.01, 0.17, 0], [0.52, -0.67, 0], [0, 0, -0.86]]}, {"site": "O4", "mean": -2.17, "tensor": [[-1.31, 0.15, 0.61], [0.74, -2.0, -1.16], [1.33, -0.49, -3.19]]}]}, "structure": {"cell": {"a": 4.145, "b": 20.187, "c": 5.22}, "sites": [["Ag", "4d", 0.1274, 0.0171, 0.25], ["V", "4d", 0.0517, 0.6927, 0.25], ["Se", "4d", 0.3077, 0.3791, 0.25], ["O", "4c", 0.0403, 0.25, 0], ["O", "4d", 0.3882, 0.4607, 0.25], ["O", "4d", 0.4358, 0.6876, 0.25], ["O", "8e", 0.0384, 0.1196, 0.0046]], "relaxed_in": "r²SCAN", "starting_structure": "a calculated one from the Materials Project"}, "ground_state": {"method": "r²SCAN", "program": "dft", "energy_above_hull_meV_per_atom": 0, "magnetic_order": "none"}, "notes_on_the_results": {"notes": ["Where the gap without exact exchange is narrow or closed, as it is here, HSE06's electronic permittivity can be far off.", "The structure's stability wasn't tested in HSE06. In r²SCAN a vibration at Γ is imaginary, at 187i cm⁻¹."]}, "run_times": {"this_property": ["HSE06 single point (32 atoms, 24 k-points): 45 s on 16 vCPUs (AMD EPYC).", "HSE06 DFPT permittivity and Born charges with their ground state (32 atoms, 24 k-points, further k-points of its own for the field's response): 3.7 min on 32 vCPUs (AMD EPYC).", "Together these used 2.2 vCPU-hours."]}}